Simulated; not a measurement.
{"formula": "La2ZrPd9", "space_group": "P4/mmm", "property": "plasma frequency and Fermi velocity", "method": {"name": "r²SCAN", "program": "The DFT code and BoltzTraP2 26.3.1", "known_error": "In our tests on 28 metals, its plasma frequencies missed the measured ones by 13% in the median and were mostly too high, most of all in the magnets Fe and FeSn, at 1.7 and 2.6 times the measured."}, "notes": ["BoltzTraP2 interpolated the bands from 105 irreducible k-points. The sums over the Fermi surface are at 300 K, without spin–orbit coupling. The plasma frequency is Drude's, unscreened. All electrons are taken to have one mean free path λ, which isn't calculated. Correlations that make electrons heavier are left out."], "structure": {"cell": {"a": 4.13, "c": 12.417}, "sites": [["La", "2g", 0, 0, 0.3301], ["Zr", "1a", 0, 0, 0], ["Pd", "1c", 0.5, 0.5, 0], ["Pd", "2e", 0, 0.5, 0.5], ["Pd", "2h", 0.5, 0.5, 0.3262], ["Pd", "4i", 0, 0.5, 0.1526]], "relaxed_in": "r²SCAN", "starting_structure": "a calculated one from the Alexandria database"}, "values": {"plasma_frequency_eV": 3.85, "rms_fermi_velocity_1e5_m_per_s": 6.69, "resistivity_times_mean_free_path_1e-16_ohm_m2": 24.5, "lowest_plasma_frequency_eV": 3.77, "highest_plasma_frequency_eV": 4.0, "resistivity_times_mean_free_path_along_best_axis_1e-16_ohm_m2": 23.5, "resistivity_times_mean_free_path_along_worst_axis_1e-16_ohm_m2": 26.5}, "ground_state": {"method": "r²SCAN", "program": "dft", "energy_above_hull_meV_per_atom": 4, "magnetic_order": "none"}, "notes_on_the_results": {"notes": ["The plasma frequency is 3.77 eV in the ab plane and 4.00 along c, with a root mean square of 3.85. On their own k-mesh, these sums have 0.22 states per eV and atom at the Fermi level.", "The resistivity times λ is 23.5 × 10⁻¹⁶ Ω m² in the ab plane and 26.5 along c, with a harmonic mean of 24.5."]}, "run_times": {"this_property": ["r²SCAN single point with band energies (12 atoms, 196 k-points, bands at 50 k-points): 24 s on 4 vCPUs (AMD EPYC).", "r²SCAN single point with band energies, 2 runs (12 atoms, 196 k-points): 12 s (bands at 105 k-points) and 26 s (bands at 320 k-points) on 16 vCPUs (AMD EPYC).", "BoltzTraP2, band interpolation and Boltzmann transport, 2 runs (12 atoms, 3 bands): 8 s (105 irreducible k-points) and 9 s (50 irreducible k-points) on 4 vCPUs (AMD EPYC).", "Together these used 13 vCPU-minutes."]}}